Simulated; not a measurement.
{"formula": "La6InGa5", "space_group": "Immm", "property": "plasma frequency and Fermi velocity", "method": {"name": "r²SCAN", "program": "The DFT code and BoltzTraP2 26.3.1", "known_error": "In our tests on 28 metals, its plasma frequencies missed the measured ones by 13% in the median and were mostly too high, most of all in the magnets Fe and FeSn, at 1.7 and 2.6 times the measured."}, "notes": ["BoltzTraP2 interpolated the bands from 2002 irreducible k-points. The sums over the Fermi surface are at 300 K, without spin–orbit coupling. The plasma frequency is Drude's, unscreened. All electrons are taken to have one mean free path λ, which isn't calculated. Correlations that make electrons heavier are left out."], "structure": {"cell": {"a": 5.387, "b": 7.594, "c": 16.162}, "sites": [["La", "4g", 0, 0.2603, 0], ["La", "8l", 0, 0.2451, 0.3293], ["In", "2b", 0, 0.5, 0.5], ["Ga", "2c", 0.5, 0.5, 0], ["Ga", "4i", 0, 0, 0.1606], ["Ga", "4j", 0.5, 0, 0.3322]], "relaxed_in": "r²SCAN", "starting_structure": "a calculated one from the Alexandria database"}, "values": {"plasma_frequency_eV": 3.19, "rms_fermi_velocity_1e5_m_per_s": 5.03, "resistivity_times_mean_free_path_1e-16_ohm_m2": 28.7, "lowest_plasma_frequency_eV": 3.11, "highest_plasma_frequency_eV": 3.28, "resistivity_times_mean_free_path_along_best_axis_1e-16_ohm_m2": 28.6, "resistivity_times_mean_free_path_along_worst_axis_1e-16_ohm_m2": 28.7}, "ground_state": {"method": "r²SCAN", "program": "dft", "energy_above_hull_meV_per_atom": 68, "magnetic_order": "none"}, "notes_on_the_results": {"notes": ["The plasma frequency is 3.28 eV along b, 3.18 along a and 3.11 along c, with a root mean square of 3.19. On their own k-mesh, these sums have 0.42 states per eV and atom at the Fermi level.", "The resistivity times λ is 28.6 × 10⁻¹⁶ Ω m² along c, 28.7 along a and 28.7 along b, with a harmonic mean of 28.7."]}, "run_times": {"this_property": ["r²SCAN single point with band energies, 9 runs (12 atoms, 144 k-points): from 12 s (bands at 48 k-points) to 1.9 min (bands at 2,002 k-points) on 16 vCPUs, summing to 7.2 min.", "BoltzTraP2, band interpolation and Boltzmann transport, 5 runs (12 atoms, 9 bands): from 4 s (48 irreducible k-points) to 23 s (2,002 irreducible k-points) on 4 vCPUs, summing to 51 s.", "Together these used 2.0 vCPU-hours."]}}